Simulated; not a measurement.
{"formula": "Sm2(Se2O5)2(SeO3)", "space_group": "P2_1/c", "property": "refractive index and optical absorption", "method": {"name": "r²SCAN+rVV10 by independent particles, moved to HSE06's gap, without excitons, local fields, phonons or spin–orbit coupling", "program": "our DFT code", "known_error": "We have no test with 4f electrons held in the core, and in our tests on 54 other crystals with direct gaps over 1.2 eV, it missed the refractive index measured below the gap by 3% on average."}, "notes": ["Local fields would lower the index and the absorption most for light polarised perpendicular to its layers. In our tests on four layered semiconductors, that index less the one within the layers was 0.2 to 0.6 too high, so a large birefringence may be half the real one, and a small one many times too small or of the wrong sign. The 4f electrons of Sm are held in the core, so every transition from or to them is missing, and the real crystal can absorb light below these onsets.", "Coordinates of k are in the reciprocal axes of the conventional cell.", "The remaining notes are on the crystal's structure and ground state.", "Sm is calculated as trivalent, with its 4f electrons held in the core, so their moment and levels are left out. Its PAW file is pslibrary's, regenerated with an added f projector that was set by agreement with VASP.", "Sm's empty 4f level may really lie below the conduction band, and narrow the gap.", "The gap in r²SCAN+rVV10 is usually too narrow, unless a real 4f level lies inside it."], "values": {"refractive_index_at_long_wavelengths": 1.9, "electronic_permittivity": 3.61, "refractive_index_at_589_nm": 1.94, "refractive_index_at_589_nm_by_polarisation": {"at 12° from a": 1.88, "along b": 1.93, "at 10° from c": 2.0}, "birefringence_at_long_wavelengths": 0.116, "birefringence_at_589_nm": 0.126, "abbe_number": 36, "onset_of_direct_absorption_at_1_per_μm_eV": 5.18, "onset_above_band_gap_eV": 0.06, "onset_of_direct_absorption_at_10_per_μm_eV": 5.46, "direct_absorption_at_589_nm_per_μm": 0, "efficiency_of_an_ideal_solar_cell_0.5_μm_thick_by_direct_absorption_percent": 0.0}, "structure": {"cell": {"a": 9.931, "b": 10.144, "c": 12.819, "beta": 112.38}, "sites": [["Sm", "4e", 0.06, 0.1771, 0.4212], ["Sm", "4e", 0.1839, 0.7396, 0.4099], ["Se", "4e", 0.1071, 0.0875, 0.725], ["Se", "4e", 0.1569, 0.0598, 0.1802], ["Se", "4e", 0.3554, 0.7332, 0.1959], ["Se", "4e", 0.3642, 0.0842, 0.0395], ["Se", "4e", 0.4217, 0.0196, 0.6032], ["O", "4e", 0.0123, 0.5658, 0.9145], ["O", "4e", 0.0195, 0.6692, 0.7373], ["O", "4e", 0.0522, 0.178, 0.0917], ["O", "4e", 0.0946, 0.5718, 0.2642], ["O", "4e", 0.1826, 0.7441, 0.0973], ["O", "4e", 0.2054, 0.1196, 0.3096], ["O", "4e", 0.2028, 0.1291, 0.9443], ["O", "4e", 0.2888, 0.1294, 0.5602], ["O", "4e", 0.3323, 0.0961, 0.1704], ["O", "4e", 0.3394, 0.7281, 0.8154], ["O", "4e", 0.3576, 0.5786, 0.5173], ["O", "4e", 0.3632, 0.5569, 0.212], ["O", "4e", 0.3729, 0.6043, 0.0102]], "relaxed_in": "r²SCAN+rVV10", "starting_structure": "a calculated one from the Materials Project"}, "ground_state": {"method": "r²SCAN+rVV10", "program": "our DFT code", "energy_above_hull_meV_per_atom": 0, "magnetic_order_without_4f_moments": "none"}, "notes_on_the_results": {"notes": ["Every transition is moved up by 1.02 eV, which makes the least direct gap 5.14 eV, as in HSE06. That is also its band gap, to within 0.02 eV.", "The transition across r²SCAN+rVV10's least direct gap, at the zone-boundary point k = (0.5, 0, 0), is forbidden or nearly so: its Kane energy 2|p|²/m is under 0.01 eV. The first transition at that point whose mean Kane energy is 1 eV or more lies 0.87 eV higher.", "Some polarisation reaches 1 per μm at 5.15 eV, and at 5.40 eV all of them do, a spread of 0.24 eV. The first polarisation lies at 22° from c and the last at 54° from a, 80° apart.", "Up to 12 eV, the mean ε₂, smoothed by 0.1 eV, has peaks of 4.4 at 8.0 eV and 4.3 at 9.1 eV.", "The onsets share the error of HSE06's gap. In our tests on crystals other than halides to which it gave 4 to 6 eV, HSE06 missed 14 measured band gaps by 0.4 eV on average, nearly always too narrow, and 28 edges of absorption by as much, either way."]}, "run_times": {"this_property": ["Our DFT code, HSE06 single point with band energies (80 atoms, 4 k-points, bands at 7 k-points): 28 min on 32 vCPUs (Intel Xeon).", "Our DFT code, r²SCAN+rVV10 single point with independent-particle optics (80 atoms, 16 k-points, 8-point k-mesh for the optics, 648 bands, k·p interpolation between the k-points): 5.3 min on 16 vCPUs (Intel Xeon).", "Our DFT code, r²SCAN+rVV10 single point with independent-particle optics (80 atoms, 16 k-points, 1 k-point for the optics, 180 empty bands): 2.8 min on 16 vCPUs (Intel Xeon).", "Together these used 17 vCPU-hours."]}}